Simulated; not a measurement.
{"formula": "C8H5FeNO2S", "space_group": "P-1", "property": "band gap", "method": {"name": "HSE06, without phonons or spin–orbit coupling, but for the values that name the coupling", "program": "dft", "known_error": "In our tests on crystals of molecules or rare-gas atoms, HSE06's gap was 2 to 4.6 eV narrower than our G₀W₀'s and 3.8 narrower than one measured band gap, though 0.3 above one edge of absorption."}, "notes": ["If this gap lies between the filled and the empty d levels of Fe, HSE06 may overstate it, since in pyrite it sets such levels over 1 eV farther apart than GW does (Zhang and Jiang, 2021, Front. Chem. 9, 747972).", "Coordinates of k are in the reciprocal axes of the conventional cell."], "values": {"band_gap_eV": 4.03, "gap_type": "indirect", "valence_top_at": "zone-boundary point k = (0.5, −0.5, 0)", "conduction_bottom_at": "zone-boundary point k = (0.5, 0, 0)", "least_direct_gap_eV": 4.06, "least_direct_gap_at": "zone-boundary point k = (0.5, −0.5, 0)", "band_gap_with_spin_orbit_eV": 4.03}, "structure": {"cell": {"a": 6.651, "b": 6.893, "c": 10.668, "alpha": 93.05, "beta": 94.92, "gamma": 117.6}, "sites": [["N", "2i", 0.1113, 0.3435, 0.137], ["H", "2i", 0.2233, 0.5557, 0.9451], ["H", "2i", 0.2694, 0.6895, 0.7122], ["H", "2i", 0.3071, 0.2098, 0.9496], ["H", "2i", 0.3782, 0.4221, 0.5714], ["H", "2i", 0.3967, 0.1262, 0.7176], ["Fe", "2i", 0.0347, 0.2352, 0.7354], ["C", "2i", 0.1082, 0.2494, 0.2253], ["C", "2i", 0.1328, 0.7153, 0.3805], ["C", "2i", 0.1717, 0.8477, 0.1597], ["C", "2i", 0.2729, 0.4875, 0.8678], ["C", "2i", 0.2961, 0.5567, 0.7448], ["C", "2i", 0.3153, 0.3019, 0.8698], ["C", "2i", 0.3532, 0.4149, 0.6698], ["C", "2i", 0.3668, 0.2612, 0.7482], ["O", "2i", 0.2427, 0.6785, 0.4549], ["O", "2i", 0.3085, 0.9056, 0.0921], ["S", "2i", 0.1058, 0.1204, 0.3531]], "relaxed_in": "r²SCAN+rVV10", "starting_structure": "a measured one from the Crystallography Open Database"}, "ground_state": {"method": "r²SCAN+rVV10", "program": "dft", "energy_above_hull_meV_per_atom": 341, "band_gap_eV": 2.63, "magnetic_order": "none"}, "notes_on_the_results": {"notes": ["Spin–orbit coupling doesn't change the gap in r²SCAN on this structure, and so is taken not to change HSE06's."]}, "run_times": {"this_property": ["HSE06 single point with band energies (36 atoms, 24 k-points, bands at 5 k-points): 33 s on 32 vCPUs (Intel Xeon).", "r²SCAN single point, 2 runs (36 atoms): 10 s (24 k-points) and 18 s (108 k-points) on 16 vCPUs (Intel Xeon).", "r²SCAN single point with band energies, 2 runs (36 atoms, 24 k-points): 12 s (bands at 54 k-points) and 30 s (bands at 103 k-points) on 16 vCPUs (Intel Xeon).", "r²SCAN+SOC single point with band energies (36 atoms, 24 k-points, with a search for the band edges over many further k-points): 86 s on 16 vCPUs (Intel Xeon).", "Together these used 59 vCPU-minutes.", "Of these, the runs added for a study of the band edges with spin–orbit coupling (methods run: r²SCAN, r²SCAN+SOC) used 42 vCPU-minutes.", "A calculation may also rest on runs that weren't added for it."]}}